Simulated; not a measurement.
{"formula": "Tb3MnB7", "space_group": "Cmcm", "property": "surface energy and work function", "of": {"face": "(0 1 0)", "terminations": ["2 B, with Tb at 0.25 Å beneath it as cut", "2 B, with 2 Tb at 0.40 Å beneath it as cut"]}, "method": {"name": "r²SCAN on a slab", "program": "our DFT code", "known_error": "In our r²SCAN tests on four faces of Fe and Ni, work functions were 0.25 to 1.0 eV too low, and Fe's mean surface energy matched measurement; other magnets' are untested."}, "notes": ["The slab was started in the crystal's magnetic order, and no other was tried at the face.", "The surface stress is rough: in our test on one face of a metal, it went from 0.8 to 1.9 N/m with the mesh and the thickness.", "The moments are sizes, for each element's outermost atoms, however deep those lie. Each is within a sphere whose radius is about 0.4 of its atom's shortest bond, so a change in that bond at the face changes the value by that alone.", "The cut breaks 31.1 Tb–B (2.64 to 2.73 Å), 18.7 Tb–Tb (3.44 to 3.64 Å), 6.2 B–B (1.89 Å) and 3.1 Tb–Mn (2.99 Å) bonds per nm², for the two new faces together.", "The slab's two sides differ, so its energy and stress are their means, and any pair of numbers is in the order of the terminations.", "The slab is bare and stoichiometric. A learned potential (PET-OMat) chose its cut and starting positions, from which r²SCAN relaxed it, with its middle held. A reconstruction may have been missed, and no other thickness was tried.", "The remaining notes are on the crystal's structure and ground state.", "Tb is calculated as trivalent, with its 4f electrons held in the core, so their moment and levels are left out. Its PAW file is pslibrary's, regenerated with an added f projector that was set by agreement with VASP.", "r²SCAN can give a metal moments that are too large, or that the real one lacks, and can choose the wrong order."], "caution": "The crystal's structure or ground state is in some doubt; see the notes after the results.", "structure": {"cell": {"a": 3.429, "b": 15.842, "c": 9.376}, "sites": [["Tb", "4c", 0, 0.2436, 0.25], ["Tb", "8f", 0, 0.1053, 0.5605], ["Mn", "4c", 0, 0.0547, 0.25], ["B", "4c", 0, 0.4608, 0.25], ["B", "8f", 0, 0.2725, 0.5333], ["B", "8f", 0, 0.3691, 0.6522], ["B", "8f", 0, 0.478, 0.5982]], "relaxed_in": "r²SCAN", "starting_structure": "a calculated one from the Materials Project", "slab": {"atoms": 44, "thickness_A": 15.8, "surface_cell": {"a": 3.43, "b": 9.38, "gamma": 90.0}}}, "values": {"mean_surface_energy_J_per_m2": 1.83, "work_function_eV": [3.13, 3.54], "mean_tensile_surface_stress_averaged_over_directions_N_per_m": 3.5, "outer_atoms_move_out_from_slab_middle_A": [{"B": -0.2}, {"B": -0.21}], "moment_within_spheres_of_topmost_atoms_μB": [{"Mn": 1.54}, {"Mn": 1.89}], "their_moment_within_spheres_in_the_crystal_μB": [{"Mn": 1.73}, {"Mn": 1.73}]}, "ground_state": {"method": "r²SCAN", "program": "our DFT code", "energy_above_hull_meV_per_atom": 0, "magnetic_order_without_4f_moments": "antiferromagnetic", "kind_of_order_is_decided_in_this_method": false}, "notes_on_the_results": {"notes": ["The remaining notes are on the crystal's structure and ground state.", "The magnetic order is undecided, since the lowest states are too close to rank with confidence."]}, "run_times": {"this_property": ["The learned potential PET-OMat, first guess at the structure, which DFT may not use (44 atoms): 11 s on 4 vCPUs (Intel Xeon).", "The learned potential PET-OMat, screening and relaxations of candidate slabs, 5 runs: from 9 s (at most 96 atoms) to 4.7 min (at most 200 atoms, 8 faces) on 16 vCPUs, summing to 11 min.", "Our DFT code, r²SCAN relaxation in a fixed cell, 3 runs (spin-polarised, cell with vacuum): from 2.5 min (44 atoms, 44 k-points, 7 steps) to 11 min (132 atoms, 12 k-points, 7 steps) on 16 vCPUs (AMD EPYC), summing to 19 min.", "Our DFT code, r²SCAN single point, 6 runs (spin-polarised): from 2.5 min (44 atoms, 480 k-points) to 20 min (88 atoms, 64 k-points, cell with vacuum) on 16 vCPUs, summing to 48 min.", "Together these used 21 vCPU-hours.", "These runs were for 3 cuts of its faces together."]}}